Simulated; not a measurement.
{"formula": "CsHgAsO4", "space_group": "P2_1/m", "property": "band gap", "method": {"name": "HSE06, without phonons or spin–orbit coupling, but for the values that name the coupling", "program": "dft", "known_error": "In our tests on 150 semiconductors to which it gave 1 to 4 eV, HSE06 missed the measured gap by 0.3 eV on average, and was up to about 1 eV too narrow in ionic ones."}, "notes": ["The change that spin–orbit coupling makes to the gap is from HSE06 made self-consistent with it.", "Coordinates of k are in the reciprocal axes of the conventional cell."], "caution": "The crystal's structure or ground state is in some doubt; see the notes after the results.", "structure": {"cell": {"a": 5.754, "b": 6.182, "c": 7.899, "beta": 107.44}, "sites": [["Cs", "2e", 0.1996, 0.25, 0.4309], ["Hg", "2e", 0.3043, 0.25, 0.9622], ["As", "2e", 0.7407, 0.25, 0.8331], ["O", "2e", 0.8667, 0.25, 0.6683], ["O", "2e", 0.9619, 0.25, 0.0324], ["O", "4f", 0.4557, 0.5373, 0.1781]], "relaxed_in": "r²SCAN", "starting_structure": "a calculated one from the Alexandria database"}, "values": {"band_gap_eV": 3.25, "gap_type": "indirect", "valence_top_at": "zone-boundary point k = (0.5, 0, −0.5)", "conduction_bottom_at": "Γ", "least_direct_gap_eV": 3.28, "least_direct_gap_at": "Γ", "band_gap_with_spin_orbit_eV": 3.21, "least_direct_gap_with_spin_orbit_eV": 3.25}, "ground_state": {"method": "r²SCAN", "program": "dft", "energy_above_hull_meV_per_atom": 15, "band_gap_eV": 2.18, "band_gap_with_spin_orbit_eV": 2.14, "magnetic_order": "none"}, "notes_on_the_results": {"notes": ["The remaining notes are on the crystal's structure and ground state.", "The crystal lies 15 meV per atom above another structure of this formula, one built by analogy with a form of CsPbAsO₄, in space group P-1."]}, "run_times": {"this_property": ["HSE06 single point with band energies, 2 runs (14 atoms): 17 s (18 k-points, bands at 2 k-points) and 25 s (36 k-points, bands at 6 k-points) on 16 vCPUs (Intel Xeon).", "HSE06+SOC single point with band energies (14 atoms, 18 k-points, bands at 2 k-points): 2.4 min on 16 vCPUs (Intel Xeon).", "Together these used 49 vCPU-minutes."]}}